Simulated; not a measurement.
{"material": "amorphous SiO₂/largely crystalline HfO₂ with an oxide layer of 75% Ce and 25% Ta", "family": "dipole layers between amorphous silica and largely crystalline hafnia", "design": {"dopant": "Ce", "codopant": "Ta", "share": 25}, "added_cations_1e14_per_cm2": {"Ce": 5.44, "Ta": 1.81}, "method": "Learned potentials made this structure. NEP89 quenched the two films, and PET-MAD relaxed them, and then, with every mass set to 25 u, melted the middle of the stack at 5000 K, held it at 3200 K for 4.5 ps, cooled it to 1400 K in 9 ps and then to 100 K, and relaxed it. r²SCAN at 500 eV (PAW, Γ point, dipole correction) then relaxed it for up to 12 steps, towards 0.12 eV/Å. Atoms tagged 0 stayed where the potentials put them, and those tagged 2 moved as one body. The undoped stacks' and crystalline oxides' values were calculated beforehand in the DFT code, with the same PAW files. A threshold shift is the vacuum step of a blank, which is the same stack with a layer of HfO₂, less this stack's.", "check_against_measurements": "This method missed its check: for six elements, differences between mean shifts were 0.32 V off, where 0.25 was allowed and predicting no change gives 0.44. That supports a large change's direction, and not its size. The other quantities are unchecked. No measured shift was compared for Ce.", "limits": "There is no silicon channel, gate metal or fixed charge, and the layer was put at the interface by hand. The potentials have no explicit long-range electrostatics. PET-MAD's energies favour large dipoles more than r²SCAN's do, so it probably exaggerates differences between layers. The slab's free faces can set its gap. The melt's height is fixed by an assumed volume for each oxide, which the added thickness mostly repeats.", "note": "This is one small glass. Its step scatters from glass to glass by 0.6 to 1.2 V, depending on the layer, so only the mean of many is a prediction. A state's shares are as the DFT code divides it among the atoms, and another division would give other shares.", "zero_of_the_shifts": "The blank only adds HfO₂ to HfO₂, which should shift nothing, yet its vacuum step lies 0.26 ± 0.05 V from that of the stack with no layer, for an unknown cause. So the zero of these shifts is unsure by about that much, and those from the blank were mostly more negative than the measured ones.", "threshold_shift_of_all_cells_V": {"mean": -0.373, "standard_error": 0.055, "cells": 120, "mean_from_the_stack_with_no_layer": -0.098}, "r2SCAN": {"vacuum_step_hafnia_less_silica_eV": -1.533, "slab_gap_eV": 1.588, "highest_filled_state_shares": {"O": 0.88, "Si": 0.01, "Hf": 0.01, "Ta": 0.01, "Ce": 0.1}, "lowest_empty_state_shares": {"O": 0.05, "Si": 0.0, "Hf": 0.0, "Ta": 0.0, "Ce": 0.95}, "threshold_shift_V": -0.06, "largest_force_left_eV_per_angstrom": 0.061, "dopants": {"Ce": {"effective_coordination_number": 4.52, "oxygen_bond_angstrom": 2.212, "share_of_its_oxygens_on_Si": 0.31, "share_of_its_oxygens_on_Hf": 0.62}, "Ta": {"effective_coordination_number": 5.18, "oxygen_bond_angstrom": 1.958, "share_of_its_oxygens_on_Si": 0.36, "share_of_its_oxygens_on_Hf": 0.55}}, "Si_O_Si_bridges": 40, "oxygens_on_one_Si": 16, "O_O_bonds": 0}, "structure_from_the_learned_potentials": {"cell_angstrom": [10.5, 10.5, 30.0], "elements": "O O O Si O Si O Si O O O Si Si O Si O Si O O Si O O O Si Si O O O Si Si O Si O Si O Si O Si O Si O O Si O Si O O O O Si O O O O O O O O O O Si O Si O Si O O O O O Si O O O O O Hf O Hf Hf Hf Hf O O O O Hf O O Hf O O Hf O O Hf O O Hf O O O Hf O O O O Hf O Hf Hf O O O Hf O Hf O Hf O Hf O O Hf O O O O O O O O O O Hf Hf O Hf O Hf O O Hf O Ta O O O Ce O O O O O Ce Ta O O Ce O Ce O Ce Ce O O O O O", "tags": "0001011001011100000101101101110001101010100110110100101011000011010100011111211122112121222222122211211121212212221112121112222121121121221221121111111111111111111111111", "positions_angstrom": [[5.747, 2.725, 7.822], [1.735, 3.892, 5.853], [0.318, 4.396, 8.0], [6.328, 3.029, 9.291], [6.294, 5.914, 7.682], [3.905, 6.385, 12.516], [3.65, 5.017, 11.721], [0.259, 4.372, 6.372], [9.318, 0.576, 5.591], [0.34, 4.371, 13.349], [5.131, 6.697, 5.586], [8.209, 9.592, 12.6], [1.085, 4.751, 9.403], [3.495, 2.35, 11.563], [8.843, 1.992, 6.252], [10.344, 5.91, 5.969], [7.461, 5.685, 8.784], [9.013, 8.357, 6.231], [1.593, 8.544, 7.955], [6.332, 7.728, 10.904], [6.5, 4.325, 5.631], [5.15, 7.207, 11.889], [8.897, 2.94, 11.831], [5.953, 2.95, 6.233], [1.644, 7.895, 9.471], [7.508, 8.433, 11.74], [3.918, 0.04, 8.818], [0.16, 4.391, 10.678], [10.443, 3.487, 12.037], [4.273, 8.964, 9.148], [9.634, 3.344, 5.762], [9.035, 6.769, 6.433], [1.346, 0.962, 8.624], [3.658, 3.727, 10.757], [5.102, 2.401, 16.509], [6.416, 5.857, 6.052], [9.816, 9.511, 12.611], [2.049, 9.017, 6.473], [7.058, 1.834, 10.076], [10.226, 0.905, 8.655], [7.038, 6.509, 10.107], [4.352, 7.884, 7.925], [3.193, 3.701, 6.581], [1.462, 6.315, 9.287], [9.296, 5.44, 17.909], [0.735, 9.336, 5.615], [3.092, 8.351, 10.072], [4.221, 6.014, 14.06], [9.304, 1.963, 7.821], [4.822, 2.818, 14.946], [8.743, 6.346, 8.006], [9.842, 10.011, 7.928], [2.407, 7.049, 12.644], [4.4, 3.028, 5.668], [7.831, 0.573, 12.108], [3.531, 5.275, 7.062], [4.916, 1.322, 14.213], [0.834, 2.139, 12.203], [7.236, 1.981, 5.916], [2.794, 10.474, 6.58], [9.833, 9.723, 6.328], [7.792, 6.409, 5.478], [8.377, 1.63, 11.013], [5.118, 3.709, 10.078], [3.943, 6.858, 6.688], [9.62, 1.004, 10.151], [7.516, 4.09, 9.101], [7.809, 9.448, 14.168], [2.828, 7.73, 5.875], [3.059, 2.506, 7.703], [2.815, 0.906, 7.933], [5.682, 8.859, 9.927], [1.226, 8.046, 18.499], [5.654, 3.036, 20.79], [7.367, 6.802, 14.891], [2.513, 0.752, 19.356], [0.503, 5.641, 24.092], [3.764, 5.709, 18.498], [9.041, 7.826, 15.325], [0.562, 1.669, 20.339], [2.254, 8.306, 22.987], [7.502, 5.642, 24.092], [9.223, 2.535, 20.752], [6.902, 2.89, 18.553], [7.504, 6.894, 22.508], [8.929, 4.211, 16.92], [9.253, 8.305, 22.99], [5.522, 0.531, 20.402], [7.501, 4.17, 22.704], [5.75, 3.054, 22.994], [0.502, 9.421, 22.704], [9.251, 4.494, 24.519], [7.504, 0.39, 24.098], [7.501, 1.644, 22.516], [7.743, 1.557, 15.706], [0.503, 0.389, 24.098], [5.757, 9.743, 24.519], [2.253, 4.492, 24.521], [5.658, 6.186, 15.493], [2.209, 2.742, 21.012], [7.505, 9.423, 22.701], [5.771, 8.141, 20.899], [5.395, 4.34, 18.905], [3.691, 3.193, 18.885], [5.748, 1.686, 24.47], [2.128, 6.94, 15.871], [2.251, 6.934, 24.459], [7.342, 1.831, 20.269], [5.752, 6.937, 24.462], [4.001, 5.642, 24.09], [3.007, 8.206, 17.202], [3.999, 4.169, 22.702], [9.251, 9.741, 24.522], [9.254, 1.684, 24.47], [0.785, 7.096, 20.221], [9.354, 7.733, 20.705], [3.889, 1.757, 20.393], [2.25, 1.682, 24.472], [7.16, 3.276, 16.544], [5.75, 4.496, 24.516], [3.954, 6.924, 20.301], [5.694, 5.709, 20.3], [1.284, 1.513, 15.177], [2.25, 3.052, 22.997], [0.502, 6.894, 22.506], [4.003, 6.894, 22.506], [2.255, 9.74, 24.517], [10.483, 7.194, 13.868], [9.255, 6.935, 24.464], [1.984, 4.385, 16.787], [2.043, 9.78, 13.035], [0.502, 1.642, 22.515], [1.006, 2.872, 18.73], [2.19, 5.625, 20.338], [9.251, 3.054, 22.996], [7.478, 6.852, 20.353], [4.0, 1.643, 22.514], [5.755, 8.306, 22.988], [0.251, 5.458, 18.75], [4.005, 0.389, 24.097], [4.007, 9.422, 22.703], [7.413, 8.123, 18.859], [5.97, 9.466, 19.233], [0.503, 4.169, 22.704], [2.052, 4.495, 18.609], [2.476, 3.972, 9.674], [6.043, 3.936, 14.808], [8.373, 9.429, 16.585], [2.166, 1.398, 17.198], [4.822, 7.841, 16.2], [0.073, 9.257, 15.298], [2.902, 10.045, 16.591], [6.102, 5.064, 17.158], [10.435, 10.334, 20.1], [9.769, 0.542, 15.35], [0.906, 8.403, 12.617], [0.659, 8.312, 10.692], [9.382, 6.816, 17.018], [1.734, 5.429, 14.645], [7.789, 0.177, 19.312], [9.512, 9.399, 18.504], [8.232, 5.469, 19.148], [2.556, 1.473, 13.242], [6.121, 10.38, 15.617], [3.348, 3.344, 14.501], [0.041, 0.617, 17.419], [5.62, 10.367, 17.494], [4.198, 8.37, 18.892], [2.346, 8.12, 20.936]]}, "structure_after_r2SCAN": {"cell_angstrom": [10.5, 10.5, 30.0], "elements": "O O O Si O Si O Si O O O Si Si O Si O Si O O Si O O O Si Si O O O Si Si O Si O Si O Si O Si O Si O O Si O Si O O O O Si O O O O O O O O O O Si O Si O Si O O O O O Si O O O O O Hf O Hf Hf Hf Hf O O O O Hf O O Hf O O Hf O O Hf O O Hf O O O Hf O O O O Hf O Hf Hf O O O Hf O Hf O Hf O Hf O O Hf O O O O O O O O O O Hf Hf O Hf O Hf O O Hf O Ta O O O Ce O O O O O Ce Ta O O Ce O Ce O Ce Ce O O O O O", "tags": "0001011001011100000101101101110001101010100110110100101011000011010100011111211122112121222222122211211121212212221112121112222121121121221221121111111111111111111111111", "positions_angstrom": [[5.747, 2.725, 7.822], [1.735, 3.892, 5.853], [0.318, 4.396, 8.0], [6.298, 3.067, 9.286], [6.294, 5.914, 7.682], [3.82, 6.395, 12.461], [3.552, 4.998, 11.722], [0.259, 4.372, 6.372], [9.318, 0.576, 5.591], [0.201, 4.388, 13.339], [5.131, 6.697, 5.586], [8.153, 9.614, 12.528], [1.061, 4.78, 9.394], [3.516, 2.341, 11.471], [8.843, 1.992, 6.252], [10.344, 5.91, 5.969], [7.461, 5.685, 8.784], [9.013, 8.357, 6.231], [1.593, 8.544, 7.955], [6.292, 7.712, 10.878], [6.5, 4.325, 5.631], [5.084, 7.182, 11.832], [8.846, 2.956, 11.798], [5.953, 2.95, 6.233], [1.634, 7.908, 9.468], [7.444, 8.423, 11.736], [3.918, 0.04, 8.818], [0.103, 4.472, 10.66], [10.379, 3.541, 11.991], [4.262, 8.966, 9.136], [9.634, 3.344, 5.762], [9.035, 6.769, 6.433], [1.346, 0.962, 8.624], [3.631, 3.743, 10.709], [5.085, 2.387, 16.341], [6.416, 5.857, 6.052], [9.756, 9.555, 12.515], [2.049, 9.017, 6.473], [7.0, 1.852, 10.063], [10.226, 0.905, 8.655], [7.026, 6.5, 10.106], [4.352, 7.884, 7.925], [3.193, 3.701, 6.581], [1.478, 6.329, 9.277], [9.227, 5.536, 17.816], [0.735, 9.336, 5.615], [3.079, 8.37, 10.07], [4.112, 6.05, 14.014], [9.304, 1.963, 7.821], [4.781, 2.883, 14.804], [8.743, 6.346, 8.006], [9.842, 10.011, 7.928], [2.33, 7.071, 12.578], [4.4, 3.028, 5.668], [7.765, 0.594, 12.06], [3.531, 5.275, 7.062], [4.895, 1.412, 14.029], [0.827, 2.228, 12.101], [7.236, 1.981, 5.916], [2.794, 10.474, 6.58], [9.833, 9.723, 6.328], [7.792, 6.409, 5.478], [8.332, 1.65, 10.971], [5.096, 3.806, 10.038], [3.943, 6.858, 6.688], [9.586, 1.014, 10.139], [7.516, 4.09, 9.101], [7.772, 9.499, 14.098], [2.828, 7.73, 5.875], [3.059, 2.506, 7.703], [2.815, 0.906, 7.933], [5.671, 8.859, 9.911], [1.134, 8.17, 18.374], [5.573, 3.178, 20.648], [7.278, 6.87, 14.791], [2.458, 0.867, 19.225], [0.422, 5.807, 23.952], [3.7, 5.794, 18.406], [8.956, 7.882, 15.219], [0.453, 1.844, 20.226], [2.173, 8.471, 22.847], [7.421, 5.808, 23.952], [9.127, 2.701, 20.612], [6.824, 2.979, 18.415], [7.423, 7.06, 22.368], [8.873, 4.297, 16.829], [9.171, 8.471, 22.85], [5.438, 0.672, 20.255], [7.42, 4.336, 22.564], [5.668, 3.22, 22.854], [0.421, 9.586, 22.564], [9.17, 4.66, 24.379], [7.423, 0.555, 23.958], [7.419, 1.809, 22.376], [7.697, 1.639, 15.593], [0.422, 0.554, 23.958], [5.676, 9.908, 24.38], [2.171, 4.658, 24.382], [5.581, 6.255, 15.401], [2.132, 2.93, 20.85], [7.424, 9.589, 22.561], [5.688, 8.292, 20.76], [5.331, 4.454, 18.819], [3.636, 3.28, 18.72], [5.666, 1.852, 24.33], [2.004, 7.038, 15.768], [2.17, 7.1, 24.32], [7.254, 1.94, 20.136], [5.671, 7.103, 24.322], [3.92, 5.807, 23.95], [2.916, 8.308, 17.058], [3.918, 4.334, 22.562], [9.169, 9.906, 24.382], [9.173, 1.85, 24.33], [0.709, 7.234, 20.096], [9.278, 7.89, 20.539], [3.805, 1.888, 20.264], [2.169, 1.848, 24.333], [7.114, 3.373, 16.435], [5.669, 4.662, 24.376], [3.88, 7.061, 20.178], [5.628, 5.854, 20.18], [1.22, 1.607, 15.034], [2.169, 3.217, 22.857], [0.421, 7.059, 22.367], [3.922, 7.06, 22.367], [2.174, 9.905, 24.377], [10.391, 7.184, 13.786], [9.174, 7.101, 24.324], [1.934, 4.505, 16.696], [1.983, 9.805, 12.99], [0.421, 1.807, 22.375], [0.923, 2.965, 18.576], [2.116, 5.762, 20.218], [9.169, 3.22, 22.856], [7.402, 6.994, 20.216], [3.918, 1.808, 22.375], [5.674, 8.471, 22.848], [0.182, 5.543, 18.646], [3.924, 0.555, 23.958], [3.926, 9.587, 22.564], [7.312, 8.237, 18.71], [5.875, 9.586, 19.1], [0.421, 4.334, 22.565], [1.993, 4.599, 18.53], [2.43, 3.967, 9.653], [5.983, 4.012, 14.691], [8.331, 9.511, 16.459], [2.086, 1.497, 17.088], [4.714, 7.876, 16.098], [0.029, 9.279, 15.144], [2.833, 10.139, 16.427], [6.028, 5.127, 17.043], [10.338, 10.526, 19.951], [9.747, 0.6, 15.15], [0.836, 8.428, 12.591], [0.623, 8.328, 10.664], [9.312, 6.899, 16.915], [1.667, 5.454, 14.584], [7.694, 0.287, 19.178], [9.425, 9.519, 18.373], [8.158, 5.583, 19.045], [2.524, 1.493, 13.141], [6.086, 10.564, 15.486], [3.283, 3.377, 14.433], [-0.014, 0.704, 17.216], [5.508, 10.417, 17.339], [4.103, 8.472, 18.753], [2.266, 8.263, 20.794]]}, "run_times": ["melt and quench of 2 cells with the learned potential PET-MAD, 64 runs (169 atoms): 2,068 to 5,326 s each on 4 vCPUs (AMD EPYC, Intel Xeon).", "r²SCAN relaxation, 127 runs (169 atoms): 461 to 5,617 s each on 16 vCPUs (AMD EPYC, Intel Xeon).", "HSE06 single point, 4 runs (169 atoms): 771 to 1,297 s each on 16 vCPUs (AMD EPYC, Intel Xeon)."]}